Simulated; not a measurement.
{"formula": "InGaS3", "space_group": "Cmc2_1", "property": "point defect", "of": {"defect": "Ga on In's site"}, "method": {"name": "r²SCAN+rVV10 supercell at one k-point, searched from several starting structures in PBEsol, corrected for its size, and set against HSE06's band edges", "program": "VASP 6.6.1, with our DFT code for the band edges and the permittivity, and pydefect 0.10.1 for the correction", "known_error": "This sort of defect wasn't checked systematically, but donors' levels deeper than 0.1 eV were 0.4 eV from measured ones on average, and anion vacancies' 0.6 eV, and localised holes were up to 0.8 eV too deep; formation energies were 0.5 eV off for Schottky and Frenkel pairs, nearly all in halides, and a like calculation of neutral oxygen vacancies was 0.8 eV off."}, "notes": ["Charges from +4 to −2 were calculated, in a supercell of 50 atoms whose images lie 9.7 Å apart. There, at one mean-value k-point, away from Γ, VASP relaxed 26 defect structures with PBEsol, and then, with r²SCAN+rVV10, the best at each charge that the defect held. A relaxation stops, often at its first step in the second functional, once it is predicted to gain under 4 meV more in the first or 8 meV in the second, and that gain is counted. One that runs out of steps may have up to 50 meV left. The size correction (after Kumagai and Oba) uses a static permittivity of 6.7 to 12.6 by axis.", "The remaining notes are on the crystal's structure and ground state.", "The gap in r²SCAN+rVV10 is typically 20 to 30% too narrow, by our tests."], "caution": "Some of these results are doubtful; see the notes after them.", "structure": {"cell": {"a": 3.763, "b": 19.235, "c": 6.157}, "sites": [["In", "4a", 0, 0.1667, 0], ["Ga", "4a", 0, 0.3856, 0.0555], ["S", "4a", 0, 0.0646, 0.7064], ["S", "4a", 0, 0.2797, 0.2402], ["S", "4a", 0, 0.3969, 0.6948]], "relaxed_in": "r²SCAN+rVV10", "starting_structure": "a calculated one from the Materials Project"}, "values": {"host_band_gap_eV": 2.77, "stable_charges": [2, 1, 0], "transition_levels": [{"charges": "+2/+1", "above_valence_band_eV": 0.05, "below_conduction_band_eV": 2.72}, {"charges": "+1/0", "above_valence_band_eV": 0.25, "below_conduction_band_eV": 2.52, "kind": "hole localised at the defect"}], "formation_energy_with_fermi_level_at_valence_band_top_eV": {"+4": 0.38, "+2": 0.1, "+1": 0.15, "0": 0.4, "-1": 3.31, "-2": 6.54}, "formation_energy_with_fermi_level_in_mid_gap_eV": 0.4, "growth_for_these_energies": {"favours_the_defect": "most", "chemical_potentials_from_elements_at_0_K_eV": {"Ga": -2.04, "In": -1.98}, "in_equilibrium_with": ["solid Ga₂S₃ from the Materials Project"]}, "opposite_growth": {"chemical_potentials_from_elements_at_0_K_eV": {"Ga": -0.53, "In": -0.38}, "in_equilibrium_with": ["solid In₂S₃ from the Materials Project"], "adds_to_formation_energy_eV": 0.09}, "unpaired_electrons": {"+2": 0, "+1": 1, "0": 0}, "capture_of_a_carrier": {"charge_before": 1, "captures": "electron", "zero_phonon_line_eV": 2.52, "relaxation_energy_eV": 0.57, "mean_phonon_energy_meV": 24, "huang_rhys_factor": 24.2, "classical_barrier_to_nonradiative_capture_eV": 1.65, "emission_peak_if_radiative_eV": 1.95, "emission_width_at_300_K_eV": 0.42}}, "ground_state": {"method": "r²SCAN+rVV10", "program": "our DFT code", "energy_above_hull_meV_per_atom": 0, "magnetic_order": "none"}, "notes_on_the_results": {"notes": ["Aligned by the mean electrostatic potential, HSE06's valence-band top lies 0.38 eV below r²SCAN+rVV10's, and its conduction-band bottom 0.14 eV above r²SCAN+rVV10's, whose gap is 2.26 eV with the supercell's settings. Unless it is said below, a deep level stays put while those edges move, so its depth changes by that edge's shift.", "At the level (+1/0) the hole is localised on a single S (one with 3 Ga neighbours). Its energy is taken from the orbital that it empties, in the distorted cell with that orbital filled, since r²SCAN would spread it out, and moves with the valence-band top from r²SCAN to HSE06. No negative state was found to be stable in the gap (though the crossing (0/−1) lies only 0.13 eV inside the conduction band).", "At a charge of 0, it has 6 S at 2.40 to 2.55 Å, where In had 6 S at 2.54 to 2.68 Å. At a charge of +2, it has 5 S at 2.32 to 2.56 Å, where In had 6 S at 2.54 to 2.68 Å (of which 1 S is now 3.00 Å away), and lies 0.6 Å off the site, and one S atom has moved 1.1 Å off its site, and two S have formed a bond of 2.12 Å. At a charge of +1 the defect has the localised hole. 66% of its orbital is on one S, with 6% on another S nearby. The first S's 3 bonds to Ga, of 2.31 to 2.52 Å, lengthen by between 0.03 and 0.78 Å. The S moves 0.45 Å relative to those neighbours.", "At a charge of +4 it or the atoms near it can rearrange, but the best such structure that was found misses being stable by 0.28 eV where it comes nearest: it has 4 S at 2.31 to 2.43 Å, where In had 6 S at 2.54 to 2.68 Å (of which 2 S are now 2.81 to 3.52 Å away), and lies 0.7 Å off the site, and one S atom has moved 1.6 Å off its site, and two S have formed a bond of 2.02 Å.", "At a charge of +1 the defect can capture an electron from the conduction-band bottom, which frees 2.52 eV. The atoms then move, by 5.2 amu^½ Å in mass-weighted distance, and give 0.57 eV to phonons, so the emission peaks at 1.95 eV. Of that relaxation, 0.13 eV is the correction for the cell's size, mostly for the ions' polarisation beyond it. The motion and its forces are only those within the cell. By the forces that set off that motion, the phonons' mean energy is 24 meV, and so the Huang–Rhys factor is 24. That makes the band 0.27 eV wide at half its height in the cold, and 0.42 eV at 300 K. The two states' parabolas cross 1.7 eV up, which is the classical barrier to capture without light. Any error in HSE06's gap passes into these energies. Stiff modes rule the phonons' mean energy, so the Huang–Rhys factor is a lower bound. In our tests in GaN, this method's emission peaks were 0.15 to 0.9 eV too low.", "That near the valence-band top, and at so high a charge, (+2/+1) may not lie in the gap at all, given the error of the correction for the cell's size.", "The size correction reaches 1.9 eV, so the energy at a charge of +4 is less sure. The charge +1 is stable by only 0.10 eV, which is within this method's error, so it may not be stable at all. An electron that might trap itself beside it wasn't sought. This Ga has no valence electron left to give once the defect's charge is 0, so at +2 the further holes are on the host's atoms. Only the nearest neighbours are listed, so longer bonds may be left out. HSE06 often makes so wide a gap too narrow, by a few tenths of an eV or, in the widest, by over 2 eV, so levels may lie further from one edge or both than is given, and one just inside the true gap may be missed. The edges' error also passes into the formation energies of charged states, and of those with a shallow or localised carrier."]}, "run_times": {"this_property": ["Our DFT code, r²SCAN single point, 2 runs (10 atoms): 9 s (40 k-points) and 22 s (200 k-points) on 4 vCPUs (AMD EPYC).", "Our DFT code, r²SCAN single point with band energies, 3 runs (10 atoms): from 12 s (40 k-points, bands at 14 k-points) to 25 s (40 k-points, bands at 63 k-points) on 4 vCPUs (AMD EPYC), summing to 50 s.", "Our DFT code, HSE06 single point with band energies (10 atoms, 48 k-points, bands at 4 k-points): 66 s on 16 vCPUs (AMD EPYC).", "Our DFT code, r²SCAN DFPT Γ-point phonons, permittivity and Born charges with their ground state (10 atoms, 60 k-points, further k-points of its own for the field's response): 38 s on 16 vCPUs (AMD EPYC).", "pydefect, finite-size charge corrections, 34 runs: 2 to 6 s each on 4 vCPUs (AMD EPYC), summing to 91 s.", "Its runs, timed or not, include those on the perfect crystal, and any on an element, but not those behind its hull of competing phases."]}}